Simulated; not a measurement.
{"property": "capture of carriers at a defect's level", "host": "rock-salt MgO", "formula": "MgO", "space_group": "Fm-3m", "defect": "C on a site of O", "symbol": "C_O", "level": "(+6/+5)", "series": ["Capture at the levels of C_O in rock-salt MgO", "Capture at the (+6/+5) level of C_O in rock-salt MgO, alone and with a neighbouring defect", "Capture at the (+6/+5) level of defects on a site of O in rock-salt MgO", "Capture at the (+6/+5) level of C on an anion's site, in several hosts"], "method": "Every value is calculated by DFT, and not measured, in our plane-wave PAW DFT code. Each is under its method's name: the screened hybrid HSE06; DD-r²SCAN, which is r²SCAN with a share of 1/ε∞ = 0.333 of unscreened exact exchange; the middle-range hybrid HISS; or plain r²SCAN, whose gap is too narrow. The cell has 160 sites, on r²SCAN's lattice, with one mean-value k-point and smooth cutoffs centred on 510 eV (HSE06 and HISS) and 540 eV (DD-r²SCAN and r²SCAN). Each charge's start came from a search of many sites, shapes and spins in r²SCAN and HSE06. HSE06 relaxed those starts. To find two states that a downhill path joins, one charge's structure is then given the other charge and relaxed. Each method relaxed both states at those spins, and followed each along the line through the minima, with closed shells kept unpolarised. Lower electronic states were searched for at both minima's structures, and not at the other points. The points take a looser SCF tolerance than the default, which moved a test's energy by under 0.2 meV. Where the carrier leaves its orbital on the defect, the difference of the two curves is extended as a straight line. Levels have Kumagai and Oba's correction (Phys. Rev. B 89, 195205), and count from that method's own band edges. The ions beyond the cell are added, as a second vibration that a point charge displaces, to the relaxation energies, Huang–Rhys factors, light, barriers and cross-sections. Cross-sections follow Alkauskas, Yan and Van de Walle (Phys. Rev. B 90, 075202), on each method's anharmonic curves. All take HSE06's electron–phonon coupling with the bands within 26 meV of the edge, uncorrected for the cell's charge, and a point charge's Sommerfeld factor at HSE06's harmonic mean mass. That analysis is by our own code. There is no spin–orbit coupling, dispersion term, vibrational entropy or narrowing of the gap by vibrations.", "lab_check": {"result": "This kind missed most of the marks that were set before it was compared with measurements. Only its levels passed. The figures are HSE06's, mostly for Si, Ge and GaN, and no gate oxide or silicon nitride was checked.", "levels": "Passed in HSE06 and DD-r²SCAN, and missed in the other two. 55 of 57 were found, and missed by 0.13 eV on average (10% of the gap), and by up to 0.67. DD-r²SCAN's missed by 0.13, HISS's by 0.18 and r²SCAN's by 0.28. Differences within a host missed by 0.14 eV, which is 90% of their mean size, though those over 0.2 eV had the right sign in 93% of pairs. The only three in oxides (Ga₂O₃ and ZnO) were all about 0.4 eV too shallow (34 to 71% of their depth). HSE06's gaps of GaN and AlN are 8% too narrow, and the other hybrids' 5 to 16% too wide. Oxides' gaps may be further off.", "relaxation_energies": "Missed. 20 were too large by 0.17 eV on average (53% of the measured mean), as an offset and not a factor, and the other hybrids' were larger still. In GaN about 0.07 eV of that comes from how the measured ones are defined. Changes within a host were good to 28%, and those over 0.1 eV had the right sign in 96% of pairs. Ten phonon energies were 37% too low, largely as they leave out the ions beyond the cell.", "light": "Missed. All 16 energies were too low, by 0.45 eV on average (17%; DD-r²SCAN's missed by 12% and HISS's by 11%) and by up to 1.3 in ZnO, though changes over 0.2 eV within a host all had the right sign. Ten widths in GaN were within 11% on average, but their order was unreliable.", "cross_sections": "Missed badly. 30 of 44 got a value. The 16 that release under three times their relaxation energy were off by a median factor of 10, and by up to 10⁵. The other 14 were off by a median factor of about 6,000, and by up to 10¹⁰ or more, nearly all too low, as were all 7 at attractive centres.", "barriers": "Missed. The cross-sections' own had a value for only 11, which missed by 0.02 eV on average, or as much as their size. Of the 16 classical barriers on the curves, 8 were under 0.1 eV, and the rest were 0.12 to 2.3 eV. So a high barrier or a small cross-section here doesn't show that the real capture is slow."}, "known_error": "A random sample, of 69 levels of 25 defects, was repeated in HSE06 in a cell about twice as large, at one k-point. In gaps over 2 eV the levels moved by 0.3% of the gap on average, the relaxation energies by 1.5% of their mean and the barriers by 5% of theirs. In narrower gaps those were 1.3%, 7% and 27%, the last mostly in a few cases. Cross-sections typically moved under twofold, but at worst by over 10⁵ (in Ge). By the later, fuller set of those repeats, about one in nine distances between the minima, and one in seven Huang–Rhys factors, moved by 10% or more. Searching 26 crossings in all coordinates changed their barriers by about 20% of their mean, and lowered 5 by over 0.1 eV. In a small cell, VASP's HSE06 repeated 172 sums of the two relaxation energies to 0.3% of their mean in the wider gaps, and to 0.5% in the narrower. In one more it ended in another electronic state, and was 55% higher. A barrier that rests on an extended curve is rough. Searching 47 defects again, with three times the random moves, found a state that was over 0.1 eV lower at 5 of their 154 stable charges (3%), all in oxides.", "definitions": "Q is the mass-weighted distance along the straight line from the higher charge's minimum (x = 0) to the lower's (x = 1). A charge's relaxation energy is its energy at the other's structure above its own minimum. Its phonon energy is from the cell's curvature along Q about that minimum, and its Huang–Rhys factor counts the phonons in its relaxation. A barrier on the curves is the least classical energy at which the two states meet, with the carrier at its band's edge. Tunnelling or a crossing off the line can make a real activation energy far lower, and a repulsive centre's field adds to it. Marcus's is (released − λ)²/4λ, for the mean relaxation energy λ, where the two are within twofold. A capture is inverted if it releases more than the final charge's relaxation energy. Light's energies are vertical ones, between the level and that band's edge. They're given where they lie in the gap and both charges keep the carrier on the defect, and don't show that it glows. A width is at half height, for a Gaussian. It takes one vibration along the line for all those in the cell, and so is narrower than they would give wherever soft and stiff ones both take part. A cross-section is for direct capture by many phonons alone, into one final structure, and is the coefficient over √(3kT/m), with the density-of-states mass. It leaves out capture through excited or hydrogen-like states, other vibrations, Auger capture and light, so a real one can be far larger. The carrier is taken to be in its band, though many oxides trap holes by themselves. A host's atom between the sites, with an empty site beside it, has sometimes just swung aside by about 1 Å, with its bonds whole. A small v is a vacancy.", "notes_with_values_in_HSE06_unless_they_name_another_method": ["Some of these results are doubtful; see the notes after them."], "band_gap_eV": {"HSE06": 6.54, "DD-r²SCAN": 8.62, "HISS": 7.81, "r²SCAN": 5.69}, "distance_between_the_minima_u½Å": {"HSE06": 1.92, "DD-r²SCAN": 1.96, "HISS": 1.95, "r²SCAN": 1.91}, "longest_move_of_an_atom_Å": {"HSE06": 0.21, "DD-r²SCAN": 0.22, "HISS": 0.22, "r²SCAN": 0.2}, "part_of_each_relaxation_energy_from_ions_beyond_the_cell_eV": 0.42, "states": [{"charge": 6, "net_spin_μB": 0, "structure_in_HSE06": "One C lies between the sites, with 3 O at 1.28 Å and 4 Mg at 2.20 to 2.41 Å. A 6-fold site of O is empty, 2.10 Å from the C.", "relaxation_is_a_rough_one_from_an_extended_curve_in": "r²SCAN", "relaxation_energy_eV": {"HSE06": 2.24, "DD-r²SCAN": 2.54, "HISS": 2.55, "r²SCAN": 2.12}, "phonon_energy_meV": {"HSE06": 66, "DD-r²SCAN": 68, "HISS": 68, "r²SCAN": 64}, "Huang_Rhys_factor": {"HSE06": 32.0, "DD-r²SCAN": 36.0, "HISS": 36.0, "r²SCAN": 31.0}}, {"charge": 5, "net_spin_μB": 1, "structure_in_HSE06": "One C lies between the sites, with 3 O at 1.36 Å and 4 Mg at 2.18 to 2.26 Å. A 6-fold site of O is empty, 1.91 Å from the C.", "relaxation_energy_eV": {"HSE06": 2.14, "DD-r²SCAN": 2.32, "HISS": 2.35, "r²SCAN": 2.13}, "phonon_energy_meV": {"HSE06": 72, "DD-r²SCAN": 75, "HISS": 75, "r²SCAN": 71}, "Huang_Rhys_factor": {"HSE06": 28.0, "DD-r²SCAN": 30.0, "HISS": 30.0, "r²SCAN": 29.0}}], "electron_capture": {"reaction": "C_O(+6) + e⁻ → C_O(+5)", "centre": "attractive", "energy_released_eV": {"HSE06": 6.48, "DD-r²SCAN": 7.59, "HISS": 7.2, "r²SCAN": 6.61}, "barrier_rests_on_an_extended_curve_in": "HSE06, DD-r²SCAN, HISS and r²SCAN", "barrier_on_the_curves_eV": {"HSE06": "over 2.5", "DD-r²SCAN": "over 2.5", "HISS": "over 2.5", "r²SCAN": "over 2.5"}, "Marcus's_barrier_eV": {"HSE06": 2.11, "DD-r²SCAN": "over 2.5", "HISS": 2.31, "r²SCAN": 2.36}, "emitted_light_eV": {"HSE06": 4.35, "DD-r²SCAN": 5.27, "HISS": 4.86, "r²SCAN": 4.47}, "its_width_at_0_K_eV": {"HSE06": 0.73, "DD-r²SCAN": 0.73, "HISS": 0.74, "r²SCAN": 0.76}, "doubts_on_the_cross_section": "In HSE06 the capture releases over three times its relaxation energy, where one vibration gives far too little, and other routes usually take over. An attractive centre often captures much faster through its hydrogen-like states.", "direct_multiphonon_cross_section_at_300_K_cm²": {"HSE06": "under 1e-24", "DD-r²SCAN": "under 1e-24", "HISS": "under 1e-24", "r²SCAN": "under 1e-24"}, "in_HSE06": {"coupling_eV_per_u½Å": 0.06, "coupling_taken_at": "C_O(+5)", "Sommerfeld_factor_at_300_K": 59.0}}, "hole_capture": {"reaction": "C_O(+5) + h⁺ → C_O(+6)", "centre": "repulsive", "energy_released_eV": {"HSE06": 0.06, "DD-r²SCAN": 1.03, "HISS": 0.61, "r²SCAN": -0.92}, "Marcus's_barrier_eV": {"HSE06": 0.52, "DD-r²SCAN": 0.2, "HISS": 0.35, "r²SCAN": 1.09}, "absorbed_light_that_frees_the_carrier_eV": {"HSE06": 2.19, "DD-r²SCAN": 3.35, "HISS": 2.95, "r²SCAN": 1.22}, "doubts_on_the_cross_section": "A point charge overstates the repulsion of so heavy or weakly screened a carrier.", "direct_multiphonon_cross_section_at_300_K_cm²": {"HSE06": "under 1e-24", "DD-r²SCAN": "under 1e-24", "HISS": "under 1e-24", "r²SCAN": "under 1e-24"}, "in_HSE06": {"coupling_eV_per_u½Å": 0.016, "coupling_taken_at": "C_O(+6)", "Sommerfeld_factor_at_300_K": 1.1e-11}}, "agreement_between_methods": {"the_level_lies": {"in the gap's lower half": "HSE06, DD-r²SCAN and HISS", "outside the gap": "r²SCAN"}, "the_lower_barrier_on_the_curves_is": {"the hole's": "HSE06, DD-r²SCAN, HISS and r²SCAN"}, "the_electron's_capture_is": {"inverted": "HSE06, DD-r²SCAN, HISS and r²SCAN"}, "the_hole's_capture_is": {"not inverted": "HSE06, DD-r²SCAN, HISS and r²SCAN"}, "range_of_λ_among_the_hybrids_as_percent_of_its_mean": 11}, "atoms_in_HSE06": {"orbital_that_takes_the_carrier": "By Löwdin's projections at x = 0.5 and one k-point, which can make like atoms differ, it has 35% on C1 (mostly p), 11% on O2 (mostly p), 11% on O1 (mostly p) and 11% on O3 (mostly p), and 1% on the half of the atoms that is furthest from the defect.", "bonds_and_near_distances_that_change_most_Å_from_+6_to_+5": ["Mg1–O2 2.549 → 2.274", "Mg1–O1 2.529 → 2.270", "Mg1–O3 2.513 → 2.264", "Mg7–C1 2.407 → 2.259", "Mg6–C1 2.405 → 2.258", "Mg5–C1 2.405 → 2.259"], "columns": "atom | place at x = 0, in Å from the defect's middle | move to x = 1, in Å | moments at x = 0 and 1, in μB | Bader charges likewise", "nearest_atoms": ["C1 | 0.61 0.61 0.61 | -0.11 -0.11 -0.11 | 0.00 0.36 | 2.25 1.42", "O1 | -0.42 1.14 1.14 | 0.04 0.09 0.09 | 0.00 0.13 | -1.40 -1.40", "O3 | 1.14 1.14 -0.42 | 0.08 0.08 0.04 | 0.00 0.13 | -1.40 -1.40", "Mg1 | 1.88 1.89 1.87 | -0.12 -0.12 -0.12 | 0.00 0.01 | 1.71 1.72", "Mg2 | -0.61 -0.62 -2.93 | 0.00 0.00 0.02 | 0.00 0.01 | 1.73 1.73", "Mg3 | -2.93 -0.63 -0.63 | 0.02 0.01 0.01 | 0.00 0.01 | 1.73 1.73", "Mg4 | -0.62 -2.94 -0.63 | 0.01 0.02 0.01 | 0.00 0.01 | 1.73 1.73", "Mg5 | -0.86 1.82 -0.86 | 0.04 -0.05 0.04 | 0.00 0.03 | 1.72 1.72", "Mg6 | -0.86 -0.87 1.81 | 0.04 0.04 -0.04 | 0.00 0.03 | 1.72 1.72", "Mg7 | 1.82 -0.87 -0.86 | -0.04 0.04 0.04 | 0.00 0.03 | 1.72 1.72"]}, "curves_in_HSE06": {"columns": "x | Q in u½Å | the cell's energy in eV above its own minimum, of C_O(+6) | of C_O(+5). Brackets mark a point that the curve leaves out, as one charge's electrons are changing their state there or before it, and a dash one that wasn't obtained.", "points": ["-1.20 | -2.30 | 2.595 | –", "-0.87 | -1.67 | 1.393 | –", "-0.56 | -1.08 | 0.593 | –", "-0.27 | -0.51 | 0.137 | (2.231)", "0.00 | 0.00 | 0.000 | 1.715", "0.25 | 0.48 | 0.122 | 1.078", "0.50 | 0.96 | 0.488 | 0.524", "0.75 | 1.44 | 1.079 | 0.139", "1.00 | 1.92 | 1.822 | 0.000", "1.25 | 2.41 | (2.534) | 0.152", "1.50 | 2.89 | (3.096) | 0.596", "1.77 | 3.41 | – | 1.358", "2.12 | 4.09 | – | 2.116"]}, "host_crystal": {"primitive_cell_Å": ["2.1019 -2.1019 0.0000", "-2.1019 0.0000 -2.1019", "2.1019 2.1019 0.0000"], "supercell_matrix": [[1, 4, 5], [-1, -2, 3], [3, -2, -1]], "nearest_image_Å": 12.6, "means_over_directions_in_r²SCAN": {"optical_permittivity": 3.01, "static_permittivity": 9.8, "mean_longitudinal_optical_phonon_meV": 89}, "masses_of_one_band_and_valley_in_HSE06": {"electron": {"density_of_states": 0.36, "harmonic_mean": 0.36}, "hole": {"density_of_states": 2.3, "harmonic_mean": 0.86}}}, "notes_on_the_results": {"notes_with_values_in_HSE06_unless_they_name_another_method": ["In C_O(+6), C has left its site.", "In C_O(+5), C has left its site.", "C_O(+5) is never the lowest charge (a negative U), by at least 0.01 eV: +6 and +4 are equal at 0.05 eV from the valence band's edge.", "In HSE06, DD-r²SCAN, HISS and r²SCAN the charge correction of C_O(+6) is large or fits poorly, so the level is less sure.", "In HSE06, DD-r²SCAN, HISS and r²SCAN the charge correction of C_O(+5) is large or fits poorly, so the level is less sure.", "In r²SCAN the level lies outside the gap, so one of the two charges would give up its carrier to a band.", "In r²SCAN the curves leave out one or more points at or between the minima, from where the energy or slope breaks from their trend, so barriers beyond that are less sure."]}, "run_times": ["HSE06 relaxation and search for lower electronic states in our DFT code, 3 runs (160 atoms): 19 to 24 s each on one H100.", "HSE06 in our DFT code: both charges' relaxations, the points of both curves, and the searches for lower electronic states (160 atoms): 154 s on one H100.", "HSE06 relaxation of the perfect supercell, and band edges in the primitive cell, in our DFT code (160 atoms): 14 s on one H200.", "HSE06 electron–phonon couplings with the band edges in our DFT code (160 atoms): 109 s on one H100.", "DD-r²SCAN in our DFT code: both charges' relaxations, the points of both curves, and the searches for lower electronic states (160 atoms): 186 s on one H100.", "DD-r²SCAN relaxation of the perfect supercell, and band edges in the primitive cell, in our DFT code (160 atoms): 20 s on one H200.", "HISS in our DFT code: both charges' relaxations, the points of both curves, and the searches for lower electronic states (160 atoms): 184 s on one H100.", "HISS relaxation of the perfect supercell, and band edges in the primitive cell, in our DFT code (160 atoms): 35 s on one H200.", "r²SCAN in our DFT code: both charges' relaxations, the points of both curves, and the searches for lower electronic states (160 atoms): 725 s on 32 vCPUs (AMD EPYC 9755).", "r²SCAN relaxation of the perfect supercell, and band edges in the primitive cell, in our DFT code (160 atoms): 13 s on 32 vCPUs (AMD EPYC)."]}